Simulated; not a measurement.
{"formula": "H3TeSBr3", "space_group": "P1", "property": "electric field gradients and quadrupole couplings", "method": {"name": "r²SCAN+rVV10", "program": "dft", "known_error": "In our tests on 74 crystals, 83 quadrupole couplings of various elements lay typically 10% from the measured ones, and within 25% four times in five, though small ones can be far off."}, "notes": ["The gradients are for atoms at rest. Vzz is the tensor's principal value of largest size. A coupling is the size of eQVzz/h, for the isotope's tabulated quadrupole moment Q (Stone, IAEA, INDC(NDS)-0833, 2021). A site's number counts its element's sites in the structure's order.", "Spin–orbit coupling is left out, which can move the gradients at and beside Te. In our tests it moved some heavy elements' by next to nothing, and Bi's in Bi₂Se₃ by over half.", "Our tests had no ²H.", "The remaining notes are on the crystal's structure and ground state.", "The gap in r²SCAN+rVV10 is typically 20 to 30% too narrow, by our tests."], "caution": "Some of these results are doubtful; see the notes after them.", "values": {"sites": {"H1": {"Vzz_1e21_V_per_m2": 1.92, "asymmetry": 0.04, "isotope": "2H", "quadrupole_coupling_size_MHz": 0.133, "highest_NQR_line_MHz": 0.101}, "H2": {"Vzz_1e21_V_per_m2": 1.17, "asymmetry": 0.08, "isotope": "2H", "quadrupole_coupling_size_MHz": 0.081, "highest_NQR_line_MHz": 0.062}, "H3": {"Vzz_1e21_V_per_m2": 1.14, "asymmetry": 0.07, "isotope": "2H", "quadrupole_coupling_size_MHz": 0.079, "highest_NQR_line_MHz": 0.061}, "H4": {"Vzz_1e21_V_per_m2": 1.16, "asymmetry": 0.08, "isotope": "2H", "quadrupole_coupling_size_MHz": 0.08, "highest_NQR_line_MHz": 0.062}, "H5": {"Vzz_1e21_V_per_m2": 1.03, "asymmetry": 0.08, "isotope": "2H", "quadrupole_coupling_size_MHz": 0.071, "highest_NQR_line_MHz": 0.055}, "H6": {"Vzz_1e21_V_per_m2": 1.75, "asymmetry": 0.06, "isotope": "2H", "quadrupole_coupling_size_MHz": 0.121, "highest_NQR_line_MHz": 0.092}, "H7": {"Vzz_1e21_V_per_m2": 1.58, "asymmetry": 0.06, "isotope": "2H", "quadrupole_coupling_size_MHz": 0.109, "highest_NQR_line_MHz": 0.084}, "H8": {"Vzz_1e21_V_per_m2": 1.41, "asymmetry": 0.06, "isotope": "2H", "quadrupole_coupling_size_MHz": 0.098, "highest_NQR_line_MHz": 0.075}, "H9": {"Vzz_1e21_V_per_m2": 1.77, "asymmetry": 0.05, "isotope": "2H", "quadrupole_coupling_size_MHz": 0.122, "highest_NQR_line_MHz": 0.093}, "H10": {"Vzz_1e21_V_per_m2": 1.42, "asymmetry": 0.08, "isotope": "2H", "quadrupole_coupling_size_MHz": 0.098, "highest_NQR_line_MHz": 0.076}, "H11": {"Vzz_1e21_V_per_m2": 1.45, "asymmetry": 0.06, "isotope": "2H", "quadrupole_coupling_size_MHz": 0.1, "highest_NQR_line_MHz": 0.077}, "H12": {"Vzz_1e21_V_per_m2": 1.06, "asymmetry": 0.08, "isotope": "2H", "quadrupole_coupling_size_MHz": 0.073, "highest_NQR_line_MHz": 0.057}, "Te1": {"Vzz_1e21_V_per_m2": -131, "asymmetry": 0.06}, "Te2": {"Vzz_1e21_V_per_m2": -132, "asymmetry": 0.04}, "Te3": {"Vzz_1e21_V_per_m2": -144, "asymmetry": 0.13}, "Te4": {"Vzz_1e21_V_per_m2": -144, "asymmetry": 0.08}, "S1": {"Vzz_1e21_V_per_m2": -9.66, "asymmetry": 0.23, "isotope": "33S", "quadrupole_coupling_size_MHz": 16.2, "highest_NQR_line_MHz": 8.18}, "S2": {"Vzz_1e21_V_per_m2": -11.7, "asymmetry": 0.32, "isotope": "33S", "quadrupole_coupling_size_MHz": 19.7, "highest_NQR_line_MHz": 10.0}, "S3": {"Vzz_1e21_V_per_m2": -13.1, "asymmetry": 0.22, "isotope": "33S", "quadrupole_coupling_size_MHz": 22.0, "highest_NQR_line_MHz": 11.1}, "S4": {"Vzz_1e21_V_per_m2": -12.4, "asymmetry": 0.48, "isotope": "33S", "quadrupole_coupling_size_MHz": 20.7, "highest_NQR_line_MHz": 10.8}, "Br1": {"Vzz_1e21_V_per_m2": 43.6, "asymmetry": 0.31, "Vzz_axis": "at 81° to the line to its nearest atom, an H", "isotope": "79Br", "quadrupole_coupling_size_MHz": 326, "highest_NQR_line_MHz": 165}, "Br2": {"Vzz_1e21_V_per_m2": 56.9, "asymmetry": 0.14, "Vzz_axis": "towards a neighbouring Te", "isotope": "79Br", "quadrupole_coupling_size_MHz": 424, "highest_NQR_line_MHz": 213}, "Br3": {"Vzz_1e21_V_per_m2": -19.0, "asymmetry": 0.85, "Vzz_axis": "at 62° to the line to its nearest atom, an H", "isotope": "79Br", "quadrupole_coupling_size_MHz": 142, "highest_NQR_line_MHz": 78.9}, "Br4": {"Vzz_1e21_V_per_m2": 22.0, "asymmetry": 0.03, "Vzz_axis": "at 89° to the line to its nearest atom, an H", "isotope": "79Br", "quadrupole_coupling_size_MHz": 164, "highest_NQR_line_MHz": 82.0}, "Br5": {"Vzz_1e21_V_per_m2": 43.6, "asymmetry": 0.45, "Vzz_axis": "towards a neighbouring Te", "isotope": "79Br", "quadrupole_coupling_size_MHz": 325, "highest_NQR_line_MHz": 168}, "Br6": {"Vzz_1e21_V_per_m2": 45.0, "asymmetry": 0.28, "Vzz_axis": "towards a neighbouring Te", "isotope": "79Br", "quadrupole_coupling_size_MHz": 336, "highest_NQR_line_MHz": 170}, "Br7": {"Vzz_1e21_V_per_m2": 32.4, "asymmetry": 0.42, "Vzz_axis": "at 23° to its shortest bond (to Te)", "isotope": "79Br", "quadrupole_coupling_size_MHz": 242, "highest_NQR_line_MHz": 125}, "Br8": {"Vzz_1e21_V_per_m2": -34.3, "asymmetry": 0.97, "Vzz_axis": "at 90° to its shortest bond (to Te)", "isotope": "79Br", "quadrupole_coupling_size_MHz": 256, "highest_NQR_line_MHz": 146}, "Br9": {"Vzz_1e21_V_per_m2": 41.5, "asymmetry": 0.38, "Vzz_axis": "at 81° to the line to its nearest atom, an H", "isotope": "79Br", "quadrupole_coupling_size_MHz": 310, "highest_NQR_line_MHz": 159}, "Br10": {"Vzz_1e21_V_per_m2": 41.8, "asymmetry": 0.31, "Vzz_axis": "towards a neighbouring Te", "isotope": "79Br", "quadrupole_coupling_size_MHz": 312, "highest_NQR_line_MHz": 158}, "Br11": {"Vzz_1e21_V_per_m2": 34.8, "asymmetry": 1.0, "isotope": "79Br", "quadrupole_coupling_size_MHz": 259, "highest_NQR_line_MHz": 150}, "Br12": {"Vzz_1e21_V_per_m2": 25.4, "asymmetry": 0.51, "Vzz_axis": "at 74° to the line to its nearest atom, an H", "isotope": "79Br", "quadrupole_coupling_size_MHz": 190, "highest_NQR_line_MHz": 98.9}}}, "structure": {"cell": {"a": 6.334, "b": 9.302, "c": 13.277, "alpha": 107.1, "beta": 84.29, "gamma": 87.78}, "sites": [["H", "1a", 0, 0, 0], ["H", "1a", 0.1367, 0.5483, 0.4877], ["H", "1a", 0.2354, 0.1192, 0.4415], ["H", "1a", 0.2712, 0.7325, 0.4556], ["H", "1a", 0.32, 0.1042, 0.2873], ["H", "1a", 0.4451, 0.5333, 0.4381], ["H", "1a", 0.3054, 0.5151, -0.0954], ["H", "1a", 0.518, 0.6648, -0.0892], ["H", "1a", 0.5977, 0.4678, -0.0621], ["H", "1a", 0.755, -0.0144, 0.916], ["H", "1a", 1.0049, 0.1211, 0.3508], ["H", "1a", 1.0589, 0.9027, 0.8409], ["Te", "1a", 0.6062, 0.9554, 0.1759], ["Te", "1a", 0.8957, 0.5489, 0.6389], ["Te", "1a", 0.8748, 0.0552, 0.6541], ["Te", "1a", 0.864, 0.4716, 0.1053], ["S", "1a", 0.181, 0.2039, 0.3735], ["S", "1a", 0.2651, 0.577, 0.403], ["S", "1a", 0.5122, 0.5117, 0.8602], ["S", "1a", 0.9569, 0.0383, 0.9128], ["Br", "1a", -0.0161, 0.649, -0.0113], ["Br", "1a", 0.2323, 0.3271, 0.0645], ["Br", "1a", 0.276, -0.0312, 0.5271], ["Br", "1a", 0.4459, 0.9196, -0.0195], ["Br", "1a", 0.4557, 0.6911, 0.1668], ["Br", "1a", 0.5179, 0.1331, 0.7841], ["Br", "1a", 0.7181, 0.2718, 0.2239], ["Br", "1a", 0.7596, 0.7595, 0.5501], ["Br", "1a", 0.768, 0.9513, 0.3516], ["Br", "1a", 0.6109, 0.3699, 0.542], ["Br", "1a", 1.0305, 0.3236, 0.7334], ["Br", "1a", 1.2234, 0.7172, 0.7276]], "relaxed_in": "r²SCAN+rVV10", "starting_structure": "a calculated one from the Alexandria database"}, "ground_state": {"method": "r²SCAN+rVV10", "program": "dft", "energy_above_hull_meV_per_atom": 57, "magnetic_order": "none"}, "notes_on_the_results": {"notes": ["By Löwdin's projections, Br1's p orbital along the axis of Vzz holds 1.52 electrons, and the two across it 1.93 each on average; Br2's p orbital along the axis of Vzz holds 1.42 electrons, and the two across it 1.95 each on average; Br6's p orbital along the axis of Vzz holds 1.51 electrons, and the two across it 1.94 each on average. These counts move charge from anions to cations, so they compare only between sites with like neighbours, and to about 0.03 electron. In our tests such counts followed large changes of a gradient, but not always those of about 10%.", "Where the asymmetry is near 1, Vzz's sign and axis say little.", "The remaining notes are on the crystal's structure and ground state.", "The crystal's relaxation moved far from the starting structure."]}, "run_times": {"this_property": ["r²SCAN+rVV10 single point with electric field gradients (32 atoms, 60 k-points): 49 s on 16 vCPUs (Intel Xeon).", "r²SCAN+rVV10 single point (32 atoms, 60 k-points): 38 s on 16 vCPUs (AMD EPYC).", "Together these used 23 vCPU-minutes."]}}